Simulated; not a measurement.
{"formula": "RbYSnS3", "space_group": "Pnma", "property": "Bader charges", "method": {"name": "r²SCAN+rVV10, with Bader's analysis of the density", "program": "our DFT code", "known_error": "In our tests on over 100 crystals, our DFT code's and VASP's mean charges of an element differed by 0.01 e in the median, and by about 0.3 e at most, in perchlorates, where our DFT code's match a calculation with all the electrons."}, "notes": ["Sites are numbered by element in the order of the structure's list, and are given only where an element's atoms differ by 0.05 e or more.", "A Bader charge is not an oxidation state: in a salt it's usually smaller, and in an alloy it also counts how the atoms share the space.", "Our own script averages the atoms' charges, and gives any maximum of the density on a bond between two like atoms of a non-metal or metalloid to those atoms.", "The values leave out spin–orbit coupling.", "The remaining notes are on the crystal's structure and ground state.", "The gap in r²SCAN+rVV10 is typically 20 to 30% too narrow, by our tests."], "values": {"mean_charges_e": {"Rb": 0.83, "Y": 2.03, "Sn": 0.87, "S": -1.24}, "charges_of_unlike_sites_e": {"S1": -1.38, "S2": -1.11, "S3": -1.23}, "mean_basin_volumes_Å3": {"Rb": 29.2, "Y": 14.5, "Sn": 24.3, "S": 35.3}}, "structure": {"cell": {"a": 15.194, "b": 4.008, "c": 11.694}, "sites": [["Rb", "4c", 0.2322, 0.25, 0.0965], ["Y", "4c", 0.4953, 0.25, 0.1434], ["Sn", "4c", 0.0446, 0.25, 0.9091], ["S", "4c", 0.0984, 0.25, 0.5426], ["S", "4c", 0.3692, 0.25, 0.3192], ["S", "4c", 0.4201, 0.25, 0.732]], "relaxed_in": "r²SCAN+rVV10", "starting_structure": "a calculated one from the Open Quantum Materials Database"}, "ground_state": {"method": "r²SCAN+rVV10", "program": "our DFT code", "energy_above_hull_meV_per_atom": 40, "magnetic_order": "none"}, "notes_on_the_results": {"notes": ["The basins leave out 2% of the cell, where the density is under 0.001 electrons per bohr³."]}, "run_times": {"this_property": ["Our DFT code, r²SCAN+rVV10 single point with Bader charges (24 atoms, 60 k-points): 21 s on 16 vCPUs (Intel Xeon)."]}}